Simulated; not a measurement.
{"material": "amorphous SiO₂/largely crystalline HfO₂ with an oxide layer of 75% Ca and 25% Zr", "family": "dipole layers between amorphous silica and largely crystalline hafnia", "design": {"dopant": "Ca", "codopant": "Zr", "share": 25}, "added_cations_1e14_per_cm2": {"Ca": 5.44, "Zr": 1.81}, "method": "Learned potentials made this structure. NEP89 quenched the two films, and PET-MAD relaxed them, and then, with every mass set to 25 u, melted the middle of the stack at 5000 K, held it at 3200 K for 4.5 ps, cooled it to 1400 K in 9 ps and then to 100 K, and relaxed it. r²SCAN at 500 eV (PAW, Γ point, dipole correction) then relaxed it for up to 12 steps, towards 0.12 eV/Å. Atoms tagged 0 stayed where the potentials put them, and those tagged 2 moved as one body. The undoped stacks' and crystalline oxides' values were calculated beforehand in the DFT code, with the same PAW files. A threshold shift is the vacuum step of a blank, which is the same stack with a layer of HfO₂, less this stack's.", "check_against_measurements": "This method missed its check: for six elements, differences between mean shifts were 0.32 V off, where 0.25 was allowed and predicting no change gives 0.44. That supports a large change's direction, and not its size. The other quantities are unchecked. No measured shift was compared for Ca. No measured shift was compared for Zr.", "limits": "There is no silicon channel, gate metal or fixed charge, and the layer was put at the interface by hand. The potentials have no explicit long-range electrostatics. PET-MAD's energies favour large dipoles more than r²SCAN's do, so it probably exaggerates differences between layers. The slab's free faces can set its gap. The melt's height is fixed by an assumed volume for each oxide, which the added thickness mostly repeats.", "note": "This is one small glass. Its step scatters from glass to glass by 0.6 to 1.2 V, depending on the layer, so only the mean of many is a prediction. A state's shares are as the DFT code divides it among the atoms, and another division would give other shares.", "zero_of_the_shifts": "The blank only adds HfO₂ to HfO₂, which should shift nothing, yet its vacuum step lies 0.26 ± 0.05 V from that of the stack with no layer, for an unknown cause. So the zero of these shifts is unsure by about that much, and those from the blank were mostly more negative than the measured ones.", "threshold_shift_of_all_cells_V": {"mean": -0.646, "standard_error": 0.07, "cells": 127, "mean_from_the_stack_with_no_layer": -0.382}, "r2SCAN": {"vacuum_step_hafnia_less_silica_eV": -0.082, "slab_gap_eV": 4.141, "highest_filled_state_shares": {"O": 0.95, "Si": 0.0, "Hf": 0.04, "Zr": 0.0, "Ca": 0.0}, "lowest_empty_state_shares": {"O": 0.65, "Si": 0.18, "Hf": 0.04, "Zr": 0.06, "Ca": 0.08}, "threshold_shift_V": -1.758, "largest_force_left_eV_per_angstrom": 0.114, "dopants": {"Ca": {"effective_coordination_number": 4.9, "oxygen_bond_angstrom": 2.335, "share_of_its_oxygens_on_Si": 0.62, "share_of_its_oxygens_on_Hf": 0.5}, "Zr": {"effective_coordination_number": 5.28, "oxygen_bond_angstrom": 2.067, "share_of_its_oxygens_on_Si": 0.91, "share_of_its_oxygens_on_Hf": 0.09}}, "Si_O_Si_bridges": 39, "oxygens_on_one_Si": 19, "O_O_bonds": 0}, "structure_from_the_learned_potentials": {"cell_angstrom": [10.5, 10.5, 29.0], "elements": "O Si O Si O O Si Si O Si O Si O O O O Si O O O O Si Si O O O Si O O O O O Si O O O O Si O O O O Si O O Si Si Si O O O Si O O Si O O O O O O Si Si O O O O O Si Si Si Si O Hf O O Hf O O O Hf Hf O O O Hf O Hf O Hf O O Hf O O O O Hf O O O O O Hf Hf O O Hf Hf O O Hf Hf O Hf O O Hf O O O O O O O O Hf O Hf O Hf O O O O O O Hf O O O Hf Hf Hf O Zr Ca O O O Ca Ca Ca O Ca Ca O Zr O O O O", "tags": "001110000111110001010111100110010101011101101011111100110110000000000011112222222112121111212222121111112121222222222121111222211122121211112111111111111111111111", "positions_angstrom": [[10.264, 2.8, 5.665], [2.263, 7.018, 7.21], [3.821, 7.98, 13.257], [9.024, 1.124, 10.994], [1.48, 1.99, 13.393], [3.798, 2.827, 8.455], [10.419, 5.594, 7.705], [8.931, 3.667, 6.174], [3.517, 6.931, 6.207], [2.924, 1.797, 12.659], [5.641, 5.39, 12.437], [4.123, 2.696, 10.044], [9.445, 2.868, 18.049], [5.509, 1.806, 10.166], [2.628, 7.058, 8.79], [5.298, 7.05, 8.03], [6.586, 6.3, 8.623], [7.688, 7.351, 16.126], [7.691, 7.498, 8.688], [6.989, 3.208, 13.096], [1.378, 5.684, 7.026], [7.382, 1.72, 13.547], [7.151, 2.638, 16.04], [9.158, 2.561, 10.214], [10.314, 7.446, 16.152], [4.754, 1.205, 6.513], [3.985, 2.627, 6.85], [9.693, 8.733, 10.24], [0.995, 9.695, 15.841], [5.816, 10.239, 8.484], [1.142, 0.468, 6.296], [3.842, 2.963, 13.322], [9.658, 3.0, 8.735], [9.247, 5.511, 17.991], [2.437, 2.69, 6.302], [3.171, 5.454, 13.867], [10.167, 6.987, 8.482], [6.958, 7.031, 14.72], [4.24, 4.251, 10.5], [7.759, 0.373, 10.298], [7.506, 3.908, 5.388], [10.495, 0.396, 10.958], [6.128, 0.295, 9.98], [3.308, 9.922, 7.606], [8.244, 6.161, 13.99], [5.055, 7.336, 6.443], [0.595, 9.589, 10.174], [9.066, 7.366, 9.592], [6.386, 5.649, 10.08], [8.751, 1.323, 12.591], [8.857, 6.499, 10.907], [2.68, 6.842, 13.228], [1.452, 8.335, 6.702], [1.031, 9.946, 8.702], [2.662, 7.354, 10.418], [2.991, 2.019, 10.994], [5.306, 8.948, 6.22], [1.928, 8.816, 10.708], [5.524, 9.7, 10.993], [5.923, 6.235, 5.578], [10.247, 4.506, 8.888], [1.723, 9.815, 7.28], [6.281, 4.722, 6.149], [6.855, 5.044, 7.638], [4.933, 3.802, 6.221], [8.547, 2.899, 7.557], [9.44, 5.187, 6.484], [0.447, 2.175, 8.15], [0.943, 2.064, 6.581], [4.836, 10.209, 7.178], [0.515, 8.372, 15.023], [5.013, 5.572, 10.985], [2.339, 5.455, 17.912], [0.824, 9.485, 17.968], [0.636, 6.415, 23.549], [0.631, 8.857, 23.61], [9.386, 2.469, 23.188], [2.382, 6.464, 21.59], [4.132, 6.414, 23.547], [2.383, 1.217, 21.606], [2.382, 7.71, 23.179], [3.958, 4.127, 18.062], [5.66, 6.128, 14.98], [9.382, 9.189, 21.797], [5.886, 4.949, 18.158], [5.885, 2.469, 23.188], [4.157, 0.11, 20.024], [6.036, 1.25, 19.425], [5.778, 2.648, 15.246], [2.32, 6.755, 19.452], [5.88, 6.468, 21.589], [4.328, 2.518, 19.243], [0.635, 5.052, 22.072], [2.383, 3.935, 21.791], [7.634, 8.857, 23.612], [0.634, 3.614, 23.607], [7.687, 0.07, 19.93], [9.383, 7.713, 23.181], [7.628, 2.591, 19.88], [8.134, 1.683, 15.06], [7.591, 7.745, 19.267], [0.266, 4.485, 16.064], [3.98, 4.374, 16.058], [9.267, 6.768, 19.59], [4.133, 10.304, 22.088], [0.705, 0.058, 19.875], [9.386, 6.465, 21.593], [0.615, 4.042, 18.224], [7.634, 10.305, 22.091], [5.885, 3.94, 21.793], [7.634, 1.172, 23.565], [2.384, 2.467, 23.188], [0.633, 10.304, 22.089], [9.387, 3.935, 21.789], [7.637, 5.051, 22.07], [0.637, 1.17, 23.565], [4.131, 8.855, 23.609], [9.412, 1.314, 19.451], [4.134, 1.169, 23.564], [5.693, 10.394, 17.95], [4.001, 5.333, 19.854], [10.138, 8.97, 13.798], [0.618, 5.355, 19.899], [5.884, 9.193, 21.801], [7.637, 3.614, 23.603], [5.884, 1.221, 21.606], [5.882, 7.711, 23.179], [6.667, 8.296, 13.726], [9.214, 5.745, 15.941], [0.696, 2.584, 19.739], [4.133, 5.051, 22.072], [2.382, 9.19, 21.797], [7.66, 5.334, 20.01], [9.384, 1.216, 21.607], [9.538, 10.436, 17.873], [7.632, 6.417, 23.543], [2.242, 2.892, 17.778], [2.431, 1.522, 19.459], [0.409, 7.887, 19.231], [2.509, 0.127, 18.008], [4.133, 3.612, 23.604], [7.723, 3.983, 18.455], [4.111, 9.262, 18.449], [5.786, 6.637, 19.376], [6.38, 0.515, 13.365], [5.096, 4.258, 14.19], [10.42, 0.693, 14.312], [6.839, 2.23, 17.571], [4.076, 7.864, 19.919], [1.997, 6.579, 11.729], [7.518, 9.183, 17.576], [2.067, 3.714, 14.945], [7.839, 4.852, 11.956], [7.828, 4.126, 16.205], [3.698, 6.714, 16.099], [8.631, 8.124, 12.519], [2.506, 8.086, 17.795], [5.052, 9.563, 12.9], [4.23, 6.965, 10.696], [3.528, 0.327, 12.953], [5.246, 7.691, 17.689], [1.646, 7.36, 14.401]]}, "structure_after_r2SCAN": {"cell_angstrom": [10.5, 10.5, 29.0], "elements": "O Si O Si O O Si Si O Si O Si O O O O Si O O O O Si Si O O O Si O O O O O Si O O O O Si O O O O Si O O Si Si Si O O O Si O O Si O O O O O O Si Si O O O O O Si Si Si Si O Hf O O Hf O O O Hf Hf O O O Hf O Hf O Hf O O Hf O O O O Hf O O O O O Hf Hf O O Hf Hf O O Hf Hf O Hf O O Hf O O O O O O O O Hf O Hf O Hf O O O O O O Hf O O O Hf Hf Hf O Zr Ca O O O Ca Ca Ca O Ca Ca O Zr O O O O", "tags": "001110000111110001010111100110010101011101101011111100110110000000000011112222222112121111212222121111112121222222222121111222211122121211112111111111111111111111", "positions_angstrom": [[10.264, 2.8, 5.665], [2.263, 7.018, 7.21], [3.667, 7.954, 13.3], [8.984, 1.138, 11.004], [1.453, 1.915, 13.385], [3.798, 2.827, 8.455], [10.419, 5.594, 7.705], [8.931, 3.667, 6.174], [3.517, 6.931, 6.207], [2.861, 1.773, 12.603], [5.583, 5.4, 12.41], [4.074, 2.687, 10.05], [9.452, 2.792, 17.859], [5.419, 1.746, 10.208], [2.628, 7.058, 8.79], [5.298, 7.05, 8.03], [6.586, 6.3, 8.623], [7.728, 7.258, 16.01], [7.691, 7.498, 8.688], [6.883, 3.146, 12.873], [1.378, 5.684, 7.026], [7.234, 1.707, 13.551], [7.211, 2.588, 15.924], [9.14, 2.569, 10.202], [10.365, 7.426, 16.109], [4.754, 1.205, 6.513], [3.985, 2.627, 6.85], [9.668, 8.76, 10.205], [1.056, 9.651, 15.668], [5.816, 10.239, 8.484], [1.142, 0.468, 6.296], [3.766, 2.972, 13.239], [9.658, 3.0, 8.735], [9.291, 5.442, 17.828], [2.437, 2.69, 6.302], [2.973, 5.519, 14.01], [10.167, 6.987, 8.482], [6.96, 6.913, 14.631], [4.213, 4.248, 10.482], [7.734, 0.392, 10.266], [7.506, 3.908, 5.388], [10.464, 0.41, 10.94], [6.107, 0.273, 9.994], [3.308, 9.922, 7.606], [8.246, 6.092, 13.876], [5.055, 7.336, 6.443], [0.575, 9.599, 10.174], [9.064, 7.379, 9.585], [6.367, 5.635, 10.065], [8.679, 1.339, 12.571], [8.834, 6.532, 10.901], [2.509, 6.82, 13.186], [1.452, 8.335, 6.702], [1.031, 9.946, 8.702], [2.664, 7.336, 10.404], [2.887, 2.038, 10.949], [5.306, 8.948, 6.22], [1.88, 8.772, 10.724], [5.557, 9.616, 10.973], [5.923, 6.235, 5.578], [10.247, 4.506, 8.888], [1.723, 9.815, 7.28], [6.281, 4.722, 6.149], [6.855, 5.044, 7.638], [4.933, 3.802, 6.221], [8.547, 2.899, 7.557], [9.44, 5.187, 6.484], [0.447, 2.175, 8.15], [0.943, 2.064, 6.581], [4.836, 10.209, 7.178], [0.342, 8.411, 14.9], [4.984, 5.578, 10.959], [2.425, 5.377, 17.708], [0.867, 9.395, 17.783], [0.676, 6.358, 23.365], [0.671, 8.8, 23.427], [9.426, 2.412, 23.004], [2.422, 6.407, 21.406], [4.172, 6.357, 23.363], [2.423, 1.16, 21.422], [2.422, 7.653, 22.995], [4.023, 4.033, 17.942], [5.698, 5.976, 14.926], [9.422, 9.132, 21.613], [5.921, 4.915, 18.013], [5.925, 2.412, 23.004], [4.194, 0.039, 19.838], [6.062, 1.185, 19.261], [5.961, 2.406, 14.924], [2.371, 6.679, 19.268], [5.92, 6.411, 21.406], [4.341, 2.446, 19.123], [0.675, 4.995, 21.888], [2.423, 3.878, 21.607], [7.674, 8.8, 23.428], [0.674, 3.557, 23.423], [7.72, 0.008, 19.725], [9.423, 7.656, 22.997], [7.656, 2.532, 19.695], [8.215, 1.663, 14.979], [7.648, 7.694, 19.087], [0.279, 4.413, 15.915], [4.156, 4.133, 15.93], [9.319, 6.721, 19.42], [4.173, 10.247, 21.904], [0.739, -0.005, 19.682], [9.426, 6.408, 21.41], [0.635, 3.969, 18.065], [7.674, 10.248, 21.907], [5.925, 3.883, 21.609], [7.674, 1.115, 23.381], [2.424, 2.41, 23.005], [0.673, 10.247, 21.905], [9.427, 3.878, 21.605], [7.677, 4.994, 21.886], [0.677, 1.113, 23.381], [4.171, 8.798, 23.425], [9.441, 1.238, 19.263], [4.174, 1.112, 23.38], [5.724, 10.35, 17.758], [4.037, 5.271, 19.685], [9.713, 9.124, 13.982], [0.672, 5.292, 19.707], [5.924, 9.136, 21.617], [7.677, 3.557, 23.419], [5.924, 1.164, 21.422], [5.922, 7.654, 22.995], [6.568, 8.16, 13.656], [9.275, 5.709, 15.795], [0.718, 2.522, 19.552], [4.173, 4.994, 21.888], [2.422, 9.133, 21.614], [7.71, 5.293, 19.834], [9.424, 1.159, 21.424], [9.586, 10.379, 17.666], [7.672, 6.36, 23.359], [2.272, 2.826, 17.594], [2.447, 1.444, 19.284], [0.472, 7.819, 19.075], [2.544, 0.059, 17.829], [4.173, 3.555, 23.421], [7.748, 3.947, 18.307], [4.15, 9.205, 18.27], [5.842, 6.6, 19.213], [6.404, 0.358, 13.323], [5.132, 4.156, 14.068], [10.309, 0.775, 14.39], [6.746, 2.243, 17.416], [4.119, 7.803, 19.738], [2.045, 6.436, 11.622], [7.553, 9.13, 17.393], [2.134, 3.568, 14.976], [7.85, 4.839, 11.9], [7.822, 4.096, 16.045], [3.779, 6.603, 16.004], [8.489, 8.259, 12.442], [2.56, 8.012, 17.611], [4.997, 9.48, 12.865], [4.254, 7.008, 10.672], [3.55, 0.328, 12.85], [5.312, 7.644, 17.522], [1.192, 7.444, 13.904]]}, "run_times": ["melt and quench of 2 cells with the learned potential PET-MAD, 64 runs (162 atoms): 1,955 to 5,903 s each on 4 vCPUs (AMD EPYC, Intel Xeon).", "r²SCAN relaxation, 127 runs (162 atoms): 81 to 926 s each on 16 vCPUs (AMD EPYC, Intel Xeon).", "HSE06 single point, 4 runs (162 atoms): 489 to 983 s each on 16 vCPUs (AMD EPYC, Intel Xeon)."]}